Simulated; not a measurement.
{"formula": "Zr3RhZn2", "space_group": "P4/mmm", "property": "relaxed structure and formation energy", "method": {"name": "r²SCAN", "program": "dft", "known_error": "On alloys and other crystals with few anions or none in our tests, it missed measured formation enthalpies by 0.05 eV per atom and volumes by 1.5% on average. Its competing phases and elements may have used any of our builds. Put on one zero, their energies agreed within 0.13 meV per atom in nine of ten, but about one magnetic run in fifty ended in another state."}, "notes": ["A learned potential took the relaxation's first steps, and DFT finished it. No distortion of lower symmetry was looked for, except any that an order of spins or orbitals brings, so the crystal may be unstable against one.", "The hull is built from a list of measured and predicted phases of these elements, in the same method. Most of those were relaxed by a learned potential and then loosely by DFT, which in a few left the potential's cell as it was.", "In our tests the cohesive energies of 22 transition metals missed by 0.4 eV per atom on average, and a compound carries its elements' errors in proportion.", "The states at the Fermi level are averaged over about 0.1 eV.", "A label such as Zr1 counts that element's sites, in the structure's order.", "The formation energy is relative to ω-Zr (lower in r²SCAN than its usual form), fcc Rh and hcp Zn.", "Our list of phases has no other structure of this formula, so none was compared."], "structure": {"cell": {"a": 3.351, "c": 9.664}, "sites": [["Zr", "1a", 0, 0, 0], ["Zr", "2g", 0, 0, 0.3378], ["Rh", "1d", 0.5, 0.5, 0.5], ["Zn", "2h", 0.5, 0.5, 0.1691]], "relaxed_in": "r²SCAN", "before_relaxation": {"source": "a calculated one from the Alexandria database", "space_group": "P4/mmm", "cell": {"a": 3.371, "c": 9.727}, "sites": [["Zr", "1a", 0, 0, 0], ["Zr", "2g", 0, 0, 0.3379], ["Rh", "1d", 0.5, 0.5, 0.5], ["Zn", "2h", 0.5, 0.5, 0.1689]]}}, "values": {"formation_energy_eV_per_atom": -0.476, "energy_above_hull_meV_per_atom": 29, "cohesive_energy_eV_per_atom": 4.72, "band_gap_eV": 0.0, "states_at_fermi_level_per_eV_per_atom": 0.46, "unenhanced_sommerfeld_coefficient_mJ_per_K2_per_mol_of_atoms": 1.08, "density_g_per_cm3": 7.76, "volume_Å3_per_atom": 18.09, "magnetic_order": "none", "dimensions_of_bonding": 3, "is_polar": false, "nearest_neighbours_Å": {"Zr–Rh": 2.84, "Zr–Zn": 2.88}, "neighbours": {"Zr1": "8 Zn at 2.88 Å and 6 Zr (2 at 3.26 and 4 at 3.35 Å)", "Zr2": "4 Rh at 2.84 Å, 4 Zn at 2.88 Å and 6 Zr (1 at 3.13, 1 at 3.26 and 4 at 3.35 Å)", "Rh": "8 Zr at 2.84 Å and 2 Zn at 3.20 Å", "Zn": "8 Zr at 2.88 Å, 1 Rh at 3.20 Å and 5 Zn (1 at 3.27 and 4 at 3.35 Å)"}, "shortest_distances_of_other_pairs_Å": {"Rh–Rh": 3.35}, "lowest_mixture_of_other_formulas": [{"formula": "ZrZn", "space_group": "Pm-3m", "share_of_atoms": 0.667, "formation_energy_eV_per_atom": -0.322, "structure_is_from": "the Materials Project"}, {"formula": "ZrRh", "space_group": "Pnma", "share_of_atoms": 0.333, "formation_energy_eV_per_atom": -0.871, "structure_is_from": "the Materials Project"}], "energy_above_that_mixture_meV_per_atom": 29}, "notes_on_the_results": {"notes": ["No lower state came from starting with parallel or opposed spins."]}, "run_times": {"relaxation_and_ground_state": ["The learned potential PET-MAD, first guess at the structure, which DFT may not use (6 atoms): 11 s on 4 vCPUs (AMD EPYC).", "r²SCAN single point, 10 runs: from 7 s (6 atoms, 288 k-points, light settings) to 27 s (12 atoms, 144 k-points, spin-polarised, light settings) on 4 vCPUs (AMD EPYC), summing to 2.6 min.", "r²SCAN relaxation (6 atoms, 384 k-points, 6 steps): 17 s on 4 vCPUs (AMD EPYC).", "r²SCAN single point with band energies (6 atoms, 392 k-points, bands at 205 k-points): 17 s on 4 vCPUs (AMD EPYC).", "Together these used 13 vCPU-minutes."]}}